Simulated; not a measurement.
{"material": "amorphous W₅₅Ir₄₀Au₅", "nominal_atomic_percent": {"Au": 5.0, "Ir": 40.0, "W": 55.0}, "how_its_cells_were_made": "The learned potential PET-MAD-S 1.6 cooled 6 melts of about 100 atoms (starting temperature 2500 to 3300 K) at 22 to 68 K/ps, with its pressure corrected to DFT's, to 45% of their starting temperature, and then to 300 K in a few ps. VASP, in r²SCAN at one k-point, without spin, then relaxed each glass's atoms and volume at 0 K. So fast a quench leaves more disorder than a real glass has, and the composition may really crystallise or unmix.", "remarks": ["Some of these results are doubtful; see the notes after them."], "cells": 5, "density": {"method": "The volume that VASP's r²SCAN gave after the learned potential's quench.", "known_error": "Against 31 measured amorphous metals it was 3% high on average, and its root-mean-square error in a change was 9%.", "g_per_cm3": 19.7}, "resistivity": {"method": "Calculated by the Kubo–Greenwood formula, in r²SCAN without spin, by our plane-wave PAW DFT code, at 500 eV on a shifted 3×3×3 mesh. The formula's delta function is broadened to a half-width of 0.1 eV at 1/e of its height. The cells' conductivities are averaged over the axes and then over the cells. The structure is VASP's relaxed one, with no thermal motion, so the temperature enters only by the Fermi function. Spin–orbit coupling, localisation beyond the cell, and a real sample's impurities, voids and surfaces are left out.", "known_error": "It narrowly missed our bar on 93 measured amorphous metals with under 40% of Mn, Fe and Co. It was about 10% low on average, and the root-mean-square error of the logarithm was 26% (32% among films), against 53% for one constant. By a split made afterwards, the 71 that are based on transition metals give 21% against 28%, with 83% of clearly different pairs in the right order, where our bar is 85%. All ten that measure over 300 µΩ cm came out at 0.4 to 0.7 of that. Only one of the 93 held nitrogen, and none was a boride or phosphide of an early transition metal.", "numerical_tests": "In tests on other cells, a 4×4×4 mesh moved seven resistivities by −2 to +7%. In PBEsol, 200 atoms moved three glasses' by about 1%, and raised a better conductor's by 19%. Our own sum on VASP's matrix elements agreed within 3% in three cells, in r²SCAN and PBEsol.", "cautions": ["Some of these results are doubtful; see the notes after them."], "at_300_k_microohm_cm": 165.0, "its_standard_error_over_the_cells": 5.0, "by_cell_microohm_cm": {"1": 169.0, "2": 178.0, "3": 167.0, "4": 148.0, "5": 167.0}, "at_other_broadenings_microohm_cm": {"0.05 eV": 181.0, "0.2 eV": 155.0, "0.4 eV": 147.0}, "notes_on_the_results": {"cautions": ["In cells 1, 2, 3 and 5, the program found no broadening at which the conductivity is level at 300 K.", "Among the checked alloys that were calculated at 100 to 200 µΩ cm, one constant did as well as this method (22%), so a small difference from another such alloy may not be real."]}}, "thermal_conductivity": {"method": "The electrons' part is from the same Kubo–Greenwood sums, in r²SCAN without spin, by our plane-wave PAW DFT code. The vibrations' part is by the harmonic theory of Allen and Feldman, in r²SCAN without spin, by our plane-wave PAW DFT code. That relaxed the atoms of cells 1 and 2 again, and found the force constants by perturbation theory, at 500 eV and Γ with the levels smeared by 0.2 eV. They were interpolated to 4×4×4 wavevectors, and the theory's delta function was given a standard deviation of 0.44 meV. The structure is frozen at every temperature. Anharmonicity and the long free paths of sound waves are left out.", "known_error": "It failed our check on 17 totals from laboratories, with a root-mean-square error of the logarithm of 44%, against 42% for a guess from one resistivity for all. Without one paper's three Fe–Sn films, whose values are indirect, those are 27 and 39%. By a split made afterwards, the seven non-magnetic ones, all bulk glasses of Zr or Pd, give 9 and 15%, but are too few to judge by. The electrons' part has the resistivity's error. In five non-magnetic glasses the vibrations' part was 0.4 to 0.8 of what the measured total leaves after the Wiedemann–Franz law. Only room temperature was compared.", "cautions": ["Some of these results are doubtful; see the notes after them."], "total_at_300_k_w_per_m_k": 5.09, "electrons_part_at_300_k_w_per_m_k": 4.48, "their_lorenz_number_v2_per_k2": 2.47e-08, "vibrations_part_at_300_k_w_per_m_k": 0.6, "total_by_temperature_w_per_m_k": {"100 K": 1.98, "150 K": 2.78, "200 K": 3.56, "250 K": 4.33, "300 K": 5.09, "400 K": 6.63, "500 K": 8.19, "600 K": 9.8}, "notes_on_the_results": {"cautions": ["In cell 1, some interpolated modes away from Γ are imaginary, and are left out."]}}, "thermopower": {"method": "The same Kubo–Greenwood sums, in r²SCAN without spin, by our plane-wave PAW DFT code.", "known_error": "It isn't converged in the mesh or the broadening, and halving or doubling that flipped its sign in about a third of 270 alloys. In three papers' nine glasses, eight of them based on Ca or Ga, its sign was right, and its root-mean-square error was 4 µV/K, against 6 for guessing zero. It didn't follow their changes with composition.", "at_300_k_microvolt_per_k": 1.9, "its_standard_error_over_the_cells": 0.7, "at_other_broadenings_microvolt_per_k": {"0.05 eV": 1.9, "0.2 eV": 1.9}}, "density_of_states": {"method": "Our sums over the same levels, in r²SCAN without spin, by our plane-wave PAW DFT code, each broadened by exp(−x²/s²) with s = 0.15 eV, and counting both spins.", "known_error": "It wasn't checked against measurements. A measured Sommerfeld coefficient is larger than the bare one, by the electrons' coupling to vibrations and spins.", "at_the_fermi_level_per_ev_and_atom": 0.64, "bare_sommerfeld_coefficient_mj_per_k2_and_mole_of_atoms": 1.5, "by_depth_below_the_fermi_level_per_ev_and_atom": {"0.5 eV": 0.79, "1 eV": 0.87, "1.5 eV": 0.95, "2 eV": 1.02, "2.5 eV": 1.07, "3 eV": 1.12, "3.5 eV": 1.12, "4 eV": 1.12, "4.5 eV": 1.13, "5 eV": 1.08, "5.5 eV": 1.0, "6 eV": 0.95, "6.5 eV": 0.96, "7 eV": 0.7, "7.5 eV": 0.27, "8 eV": 0.17}}, "thermodynamics": {"method": "Our harmonic sums over the modes of cells 1 and 2, in r²SCAN without spin, by our plane-wave PAW DFT code, at constant volume and with no part for electrons or spins.", "known_error": "They weren't checked against measurements. They leave out anharmonicity, expansion, the glass transition and the configurational entropy.", "heat_capacity_j_per_g_k": {"100 K": 0.0977, "150 K": 0.115, "200 K": 0.122, "250 K": 0.126, "300 K": 0.128, "400 K": 0.13, "500 K": 0.131, "600 K": 0.132}, "vibrational_entropy_at_300_k_j_per_k_and_mole_of_atoms": 39.2, "zero_point_energy_mev_per_atom": 24.5}, "notes_on_the_results": {"remarks": ["2 of the 6 melts showed Bragg peaks at first, and ended amorphous only when cooled again, faster.", "1 of the 6 melts ended with crystallites or stacked layers, and is left out."]}, "run_times": ["r²SCAN ground state and Kubo–Greenwood sums in our DFT code, 5 runs (98 to 102 atoms): 347 to 389 s each on 16 vCPUs (AMD EPYC).", "r²SCAN relaxation, perturbation theory and Allen–Feldman sums in our DFT code, 2 runs (98 atoms): 901 to 937 s each on 16 vCPUs (AMD EPYC)."]}